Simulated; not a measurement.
{"formula": "Fe2CrGe", "space_group": "F-43m", "property": "magnetic ground state among collinear orders", "method": {"name": "r²SCAN", "program": "dft", "known_error": "On metals of V to Ni other than oxides and halides in our tests, it told rightly whether a magnet has a net moment or is an antiferromagnet in 82 of 96, made strong magnets' net moments 14% too large on average, and gave moments to 13 of 22 that have no magnetic order. Its competing phases and elements may have used any of our builds. Put on one zero, their energies agreed within 0.13 meV per atom in nine of ten, but about one magnetic run in fifty ended in another state."}, "notes": ["The moments are spins alone, and a site's is that within a sphere whose radius is about 0.4 of its atom's shortest bond.", "A label such as Fe1 counts that element's sites, in the structure's order.", "The polarisation is averaged over about 0.1 eV.", "Moments that are too large can reverse the polarisation's sign, as they do in iron.", "r²SCAN puts the magnetic metals Cr, Fe and Co too low in energy beside many of their compounds, so one that has been made can seem unstable, most of all where that element is among its competing phases.", "In our tests r²SCAN made most magnetic metals' net moments too large, a few by over half. A weak moment can be several times too large, and even a large one may not be real."], "caution": "Some of these results are doubtful; see the notes after them.", "structure": {"cell": {"a": 5.85}, "sites": [["Fe", "4a", 0, 0, 0], ["Fe", "4c", 0.25, 0.25, 0.25], ["Cr", "4b", 0.5, 0.5, 0.5], ["Ge", "4d", 0.75, 0.75, 0.75]], "relaxed_in": "r²SCAN", "starting_structure": "a calculated one from the Open Quantum Materials Database"}, "values": {"magnetic_order": "ferrimagnetic", "kind_of_order_is_decided_in_this_method": true, "net_moment_μB_per_formula_unit": 1.98, "magnetisation_T": 0.46, "site_moments_μB": {"Fe1": 2.05, "Fe2": 2.91, "Cr": -2.7, "Ge": 0.06}, "spin_polarisation_at_fermi_level_percent": 47, "list_of_orders": [{"order": "the ground state's order (spins opposed in none of the Fe1–Fe2 pairs at 2.53 Å, all of the Cr–Fe2 pairs at 2.53 Å and all of the Cr–Fe1 pairs at 2.93 Å)", "energy_meV_per_magnetic_atom": -104}, {"order": "spins opposed in 1/4 of the Fe1–Fe2 pairs at 2.53 Å, 3/4 of the Cr–Fe2 pairs at 2.53 Å and half of the Cr–Fe1 pairs at 2.93 Å", "energy_meV_per_magnetic_atom": -43}, {"order": "parallel spins", "energy_meV_per_magnetic_atom": 0}, {"order": "spins opposed in all of the Fe1–Fe2 pairs at 2.53 Å, all of the Cr–Fe2 pairs at 2.53 Å and none of the Cr–Fe1 pairs at 2.93 Å", "energy_meV_per_magnetic_atom": 175}]}, "ground_state": {"method": "r²SCAN", "program": "dft", "energy_above_hull_meV_per_atom": 69}, "notes_on_the_results": {"notes": ["By their coarse meshes of k-points, the list's energies can be several meV off.", "Spins are opposed in all of the Cr–Fe2 pairs at 2.53 Å and in none of the Fe1–Fe2 pairs at 2.53 Å.", "This is the lowest state found from 11 collinear starts. The list's distances and energies, per Fe or Cr atom, are from rougher runs with fewer k-points, on the structure relaxed from parallel spins. With the two compared states relaxed and with the full k-points, this state lies 103 meV per Fe or Cr atom below parallel spins. The list leaves out further states, from +42 up.", "The minority spin has a gap of 0.10 eV, with the Fermi level within 0.05 eV of its lower edge."]}}